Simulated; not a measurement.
{"formula": "WS2", "space_group": "R3m", "property": "point defect", "of": {"defect": "Cl on S's site", "site": ["S", "3a", 0, 0, 0.4168]}, "method": {"name": "r²SCAN+rVV10 supercell at one k-point, searched from several starting structures in PBEsol, corrected for its size, and set against HSE06's band edges", "program": "VASP 6.6.1, with our DFT code for the band edges and the permittivity, and pydefect 0.10.1 for the correction", "known_error": "Twenty donors' levels were 0.15 eV from measured ones on average, but the seven deeper than 0.1 eV were 0.4 off and the worst 1.4; formation energies were 0.5 eV off for Schottky and Frenkel pairs, nearly all in halides, and a like calculation of neutral oxygen vacancies was 0.8 eV off."}, "notes": ["Cl₂ is taken as no richer than at 1000 K and 1 bar, and all else is at 0 K.", "The remaining notes are on the crystal's structure and ground state.", "The gap in r²SCAN+rVV10 is typically 20 to 30% too narrow, by our tests.", "With spin–orbit coupling a gap in r²SCAN+rVV10 is usually too narrow, so it needn't be nearer the real one than the gap without."], "caution": "Some of these results are doubtful; see the notes after them.", "values": {"host_band_gap_eV": 1.61, "stable_charges": [1, 0, -1], "transition_levels": [{"charges": "+1/0", "above_valence_band_eV": 1.12, "below_conduction_band_eV": 0.49}, {"charges": "0/-1", "above_valence_band_eV": 1.46, "below_conduction_band_eV": 0.15}], "formation_energy_with_fermi_level_at_valence_band_top_eV": {"+1": 0.46, "0": 1.58, "-1": 3.03}, "formation_energy_with_fermi_level_in_mid_gap_eV": 1.26, "growth_for_these_energies": {"favours_the_defect": "most", "chemical_potentials_from_elements_at_0_K_eV": {"Cl": -1.43, "S": -1.37}, "in_equilibrium_with": ["solid WCl₂ from the Materials Project"]}, "unpaired_electrons": {"+1": 0, "0": 1, "-1": 0}, "capture_of_a_carrier": {"charge_before": 0, "captures": "hole", "zero_phonon_line_eV": 1.12, "relaxation_energy_eV": 0.16, "mean_phonon_energy_meV": 27, "huang_rhys_factor": 5.8, "classical_barrier_to_nonradiative_capture_eV": 1.48, "emission_peak_if_radiative_eV": 0.96, "emission_width_at_300_K_eV": 0.22}}, "structure": {"cell": {"a": 3.172, "c": 18.714}, "sites": [["W", "3a", 0, 0, 0], ["S", "3a", 0, 0, 0.2499], ["S", "3a", 0, 0, 0.4168]], "relaxed_in": "r²SCAN+rVV10", "starting_structure": "a measured one from the Crystallography Open Database"}, "ground_state": {"method": "r²SCAN+rVV10", "program": "our DFT code", "energy_above_hull_meV_per_atom": 0, "magnetic_order": "none"}, "notes_on_the_results": {"notes": ["Charges from +1 to −1 were calculated, in a supercell of 48 atoms whose images lie 9.6 Å apart. There, at one mean-value k-point, away from Γ, VASP relaxed ten defect structures with PBEsol, and then, with r²SCAN+rVV10, the best at each charge that the defect held. A relaxation stops, often at its first step in the second functional, once it is predicted to gain under 4 meV more in the first or 8 meV in the second, and that gain is counted. One that runs out of steps may have up to 50 meV left. The size correction (after Kumagai and Oba) uses a static permittivity of 5.5 to 13.4 by axis. Of two sites it is on the one that is lowest at a charge of +1, by 0.00 eV in PBEsol. Its other charges were started only there, and on another site its levels may differ.", "Aligned by the mean electrostatic potential, HSE06's valence-band top lies 0.23 eV below r²SCAN+rVV10's, and its conduction-band bottom 0.20 eV above r²SCAN+rVV10's, whose gap is 1.18 eV with the supercell's settings. These values leave out spin–orbit coupling, which narrows the ground state's gap by 0.13 eV. Unless it is said below, a deep level stays put while those edges move, so its depth changes by that edge's shift.", "At a charge of +1, it has 3 W at 2.45 Å, where S had 3 W at 2.41 Å. At a charge of 0, with one unpaired electron and 45% of the atoms' spin on one W, it has 3 W at 2.46 to 2.68 Å, where S had 3 W at 2.41 Å. At a charge of −1, it has 2 W at 2.49 Å and 2 S at 2.92 Å, where S had 3 W at 2.41 Å, and lies 0.5 Å off the site.", "At a charge of 0 the defect can capture a hole from the valence-band top, which frees 1.12 eV. The atoms then move, by 1.6 amu^½ Å in mass-weighted distance, and give 0.16 eV to phonons, so the emission peaks at 0.96 eV. By the forces that set off that motion, the phonons' mean energy is 27 meV, and so the Huang–Rhys factor is 5.8. That makes the band 0.15 eV wide at half its height in the cold, and 0.22 eV at 300 K. The two states' parabolas cross 1.5 eV up, which is the classical barrier to capture without light. Any error in HSE06's gap passes into these energies. Stiff modes rule the phonons' mean energy, so the Huang–Rhys factor is a lower bound. In our tests in GaN, this method's emission peaks were 0.15 to 0.9 eV too low.", "The level (0/−1) lies inside r²SCAN's own conduction band, and would leave the gap if it moved with that edge to HSE06's. Only the nearest neighbours are listed, so longer bonds may be left out."]}, "run_times": {"this_property": ["Our DFT code, r²SCAN single point, 2 runs (3 atoms): 2 s (196 k-points) and 3 s (722 k-points) on 4 vCPUs (AMD EPYC).", "Our DFT code, r²SCAN single point with band energies, 3 runs (3 atoms): from 3 s (196 k-points, bands at 37 k-points) to 4 s (196 k-points, bands at 151 k-points) on 4 vCPUs (AMD EPYC), summing to 10 s.", "Our DFT code, HSE06 single point with band energies (3 atoms, 432 k-points, bands at 2 k-points): 15 s on 16 vCPUs (AMD EPYC).", "Our DFT code, r²SCAN DFPT Γ-point phonons, permittivity and Born charges with their ground state (3 atoms, 338 k-points, further k-points of its own for the field's response): 11 s on 4 vCPUs (AMD EPYC).", "pydefect, finite-size charge corrections, 11 runs: 2 s each on 4 vCPUs (AMD EPYC), summing to 22 s.", "Its runs, timed or not, include those on the perfect crystal, and any on an element, but not those behind its hull of competing phases."]}}